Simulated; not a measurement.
{"formula": "La2TiVN5", "space_group": "Cmc2_1", "property": "surface energy and band edges", "of": {"face": "(0 2 1)", "terminations": ["N, with La at 0.56 Å and N at 0.69 Å beneath it as cut", "N, with N at 0.23 Å and La at 0.72 Å beneath it as cut"]}, "method": {"name": "r²SCAN on a slab", "program": "dft"}, "notes": ["The cut breaks 23.9 La–N (2.50 to 3.23 Å) bonds per nm², for the two new faces together.", "The slab's two sides differ, so its energy and stress are their means, and any pair of numbers is in the order of the terminations.", "The slab is bare and stoichiometric. A learned potential (PET-OMat) chose its cut."], "caution": "Some of these results are doubtful; see the notes after them.", "values": {"mean_surface_energy_J_per_m2": null, "ionisation_energy_eV": null, "electron_affinity_eV": null}, "structure": {"cell": {"a": 3.32, "b": 14.193, "c": 10.419}, "sites": [["La", "4a", 0, 0.1173, 0], ["La", "4a", 0, 0.1345, 0.358], ["Ti", "4a", 0, 0.21, 0.6479], ["V", "4a", 0, 0.4431, 0.2375], ["N", "4a", 0, 0.0399, 0.6583], ["N", "4a", 0, 0.2924, 0.0272], ["N", "4a", 0, 0.3231, 0.2909], ["N", "4a", 0, 0.3386, 0.6711], ["N", "4a", 0, 0.4979, 0.8839]], "relaxed_in": "r²SCAN", "starting_structure": "a calculated one from the Alexandria database", "slab": {"atoms": 54, "thickness_A": 17.6, "surface_cell": {"a": 3.32, "b": 12.71, "gamma": 82.5}}}, "ground_state": {"method": "r²SCAN", "program": "dft", "energy_above_hull_meV_per_atom": 27, "magnetic_order": "none"}, "notes_on_the_results": {"notes": ["As cut, the slab has an electric field inside, from a polar cut or from charge that passes between its sides, and it wasn't relaxed. Another termination of this face needn't have one. Such a field tilts a slab's levels, and makes its energy depend on its thickness. So its figures are unreliable, and none is given as a value.", "The remaining notes are on the crystal's structure and ground state.", "At its size, the gap in r²SCAN is typically 20 to 40% too narrow, by our tests, and can be under half the real one."], "on_the_method": {"known_error": "None applies, since it gives no value."}}, "run_times": {"this_property": ["The learned potential PET-OMat, first guess at the structure, which DFT may not use (18 atoms): 8 s on 4 vCPUs (Intel Xeon).", "The learned potential PET-OMat, screening and relaxations of candidate slabs, 4 runs (at most 128 atoms): from 57 s (1 face) to 6.1 min (13 faces) on 16 vCPUs, summing to 13 min.", "r²SCAN relaxation in a fixed cell, 4 runs (cell with vacuum): from 20 s (36 atoms, 10 k-points, 8 steps) to 7.3 min (198 atoms, 4 k-points, 9 steps) on 16 vCPUs, summing to 10 min.", "r²SCAN single point, 6 runs: from 27 s (18 atoms, 56 k-points) to 86 s (36 atoms, 14 k-points, cell with vacuum) on 4 vCPUs (Intel Xeon), summing to 4.0 min.", "r²SCAN single point, 14 runs: from 12 s (36 atoms, 40 k-points) to 4.4 min (54 atoms, 85 k-points, cell with vacuum) on 16 vCPUs, summing to 26 min.", "r²SCAN single point with band energies, 2 runs (cell with vacuum): 61 s (54 atoms, 14 k-points, bands at 23 k-points) and 12 min (198 atoms, 4 k-points, bands at 12 k-points) on 16 vCPUs (Intel Xeon).", "r²SCAN single point with band energies, 2 runs (18 atoms, bands at 1 k-point): 20 s (40 k-points) and 22 s (81 k-points) on 4 vCPUs (Intel Xeon).", "HSE06 single point with band energies (18 atoms, 81 k-points, bands at 2 k-points): 91 s on 16 vCPUs (Intel Xeon).", "HSE06 single point, 2 runs (cell with vacuum): 97 s (36 atoms, 8 k-points) and 3.8 min (126 atoms, 2 k-points) on 16 vCPUs (Intel Xeon).", "Together these used 19 vCPU-hours.", "These runs were for 5 cuts of its faces together."]}}